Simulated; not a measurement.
{"formula": "TlH2PO4", "space_group": "P2_1/c", "property": "elastic stiffness", "method": {"name": "r²SCAN, from the stresses under strains of about 1% with the atoms relaxed, at 0 K", "program": "dft", "known_error": "In our tests of r²SCAN on semiconductors and insulators without moments, the bulk modulus was typically 6% from the measured one (167 crystals), and the shear modulus 4%, mostly too high (57)."}, "notes": ["The constants are the independent ones, in Voigt's notation, with x along a and y in the plane of a and b.", "The first three moduli are a polycrystal's, as Hill's means of Reuss's and Voigt's bounds, and they give the sound speeds and the Debye temperature. The hydrostatic bulk modulus is a single crystal's, in the limit of zero pressure. The minimum conductivity is Cahill's estimate of what vibrations alone would carry in the same solid fully disordered, at high temperature, and isn't the crystal's.", "An elastically stable crystal can still have unstable vibrations.", "The values leave out spin–orbit coupling.", "The remaining notes are on the crystal's structure and ground state.", "The gap in r²SCAN is typically 20 to 30% too narrow, by our tests.", "With spin–orbit coupling a gap in r²SCAN is usually too narrow, so it needn't be nearer the real one than the gap without."], "caution": "The crystal's structure or ground state is in some doubt; see the notes after the results.", "values": {"bulk_modulus_GPa": 27.8, "shear_modulus_GPa": 11.5, "young_modulus_GPa": 30.4, "poisson_ratio": 0.32, "elastically_stable": true, "elastic_constants_GPa": {"C11": 47.5, "C12": 22.2, "C13": 25.0, "C22": 57.1, "C23": 8.5, "C33": 41.3, "C44": 8.7, "C55": 8.8, "C66": 14.2, "C15": -3.1, "C25": 0.2, "C35": -2.9, "C46": 0.5}, "density_g_per_cm3": 4.87, "hydrostatic_bulk_modulus_GPa": 27.1, "bulk_modulus_bounds_GPa": [27.1, 28.6], "shear_modulus_bounds_GPa": [10.7, 12.4], "universal_anisotropy_index": 0.84, "bulk_over_shear_modulus": 2.42, "young_moduli_along_x_y_z_GPa": [26.8, 46.1, 27.8], "linear_compressibilities_along_x_y_z_per_TPa": [6.0, 12.4, 18.6], "longitudinal_sound_speed_km_per_s": 2.98, "transverse_sound_speed_km_per_s": 1.54, "mean_sound_speed_km_per_s": 1.72, "debye_temperature_K": 219, "minimum_lattice_thermal_conductivity_W_per_m_K": 0.61}, "measured": ["Measured: density 4.726 g/cm³ (monoclinic)."], "structure": {"cell": {"a": 6.49, "b": 4.51, "c": 14.058, "beta": 92.95}, "sites": [["Tl", "4e", 0.231, 0.0166, 0.3712], ["H", "2a", 0, 0, 0], ["H", "2b", 0.5, 0, 0], ["H", "4e", 0.2634, 0.5264, 0.1827], ["P", "4e", 0.2642, 0.5155, 0.6207], ["O", "4e", 0.1182, 0.6589, 0.5438], ["O", "4e", 0.162, 0.2275, 0.1761], ["O", "4e", 0.3341, 0.7287, 0.192], ["O", "4e", 0.4599, 0.102, 0.0755]], "relaxed_in": "r²SCAN", "starting_structure": "a calculated one from the Materials Project"}, "ground_state": {"method": "r²SCAN", "program": "dft", "energy_above_hull_meV_per_atom": 6, "magnetic_order": "none"}, "notes_on_the_results": {"notes": ["The remaining notes are on the crystal's structure and ground state.", "The crystal lies 6 meV per atom above another structure of this formula, a measured one (COD 2103432) in space group P-1."]}, "run_times": {"this_property": ["r²SCAN relaxation in a fixed cell for the elastic constants, 9 runs (32 atoms, 48 k-points): from 10 s (1 step) to 58 s (8 steps) on 16 vCPUs, summing to 4.5 min."]}}